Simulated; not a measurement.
{"formula": "NaPrTiO4", "space_group": "P4/nmm", "property": "Bader charges", "method": {"name": "r²SCAN, with Bader's analysis of the density", "program": "our DFT code", "known_error": "In our tests on ten compounds of lanthanides with 4f in the core, our DFT code's charge on the lanthanide was 0.03 to 0.08 e higher than VASP's, and no other element's differed by more."}, "notes": ["Sites are numbered by element in the order of the structure's list, and are given only where an element's atoms differ by 0.05 e or more.", "A Bader charge is not an oxidation state: in a salt it's usually smaller, and in an alloy it also counts how the atoms share the space.", "Our own script averages the atoms' charges, and gives any maximum of the density on a bond between two like atoms of a non-metal or metalloid to those atoms.", "The remaining notes are on the crystal's structure and ground state.", "Pr is calculated as trivalent, with its 4f electrons held in the core, so their moment and levels are left out. Its PAW file is pslibrary's, regenerated with an added f projector that was set by agreement with VASP.", "Pr's filled 4f level can really lie above the anions' bands, and narrow the gap greatly.", "The gap in r²SCAN is usually too narrow, unless a real 4f level lies inside it."], "values": {"mean_charges_e": {"Na": 0.89, "Pr": 2.19, "Ti": 2.27, "O": -1.34}, "charges_of_unlike_sites_e": {"O1": -1.45, "O2": -1.26, "O3": -1.32}, "mean_basin_volumes_Å3": {"Na": 9.0, "Pr": 16.4, "Ti": 7.1, "O": 14.7}}, "structure": {"origin_choice": 2, "cell": {"a": 3.734, "c": 13.087}, "sites": [["Na", "2c", 0.25, 0.25, 0.0826], ["Pr", "2c", 0.25, 0.25, 0.3903], ["Ti", "2c", 0.25, 0.25, 0.7749], ["O", "2c", 0.25, 0.25, 0.5715], ["O", "2c", 0.25, 0.25, 0.9081], ["O", "4f", 0.75, 0.25, 0.262]], "relaxed_in": "r²SCAN", "starting_structure": "a calculated one from the Materials Project"}, "ground_state": {"method": "r²SCAN", "program": "our DFT code", "energy_above_hull_meV_per_atom": 0, "magnetic_order_without_4f_moments": "none"}, "run_times": {"this_property": ["Our DFT code, r²SCAN single point with Bader charges (14 atoms, 196 k-points): 13 s on 4 vCPUs (AMD EPYC)."]}}